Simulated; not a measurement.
{"formula": "NbCo3", "space_group": "P6_3mc", "property": "a structure, formation energy and energy above competing phases from up to four learned potentials", "method": {"name": "a look by learned potentials, starting from the crystal as relaxed in r²SCAN", "program": "UPET 0.3.1; MACE 0.3.16; ASE 3.30", "run_in": "the learned potential PET-OMATPES", "as_run": ["Learned potentials relaxed the crystal again, with its symmetry kept, so the structure and all values here come from their relaxations and not from DFT's. They give no moments and no gap. This is PET-OMATPES's structure."], "in_general": "Up to four learned potentials, and not DFT, relax the crystal, its elements and its likeliest competing phases: PET-MAD 1.6 and PET-OMATPES, which learned r²SCAN, and PET-OMat and MACE-MPA-0, which learned PBE. The first that suits it gives the values. None has dispersion or tells magnetic orders apart. For nine in ten dense, nonmagnetic crystals, volume was within 1% of r²SCAN's, and energy above competing phases within 25 meV per atom. ASE relaxes each structure, and our own scripts compare their energies. A gas is taken as a solid, with a fixed correction to r²SCAN's gas in the potentials that learned that functional.", "caveats": ["In our tests against r²SCAN, PET-OMATPES's formation energies were typically 0.1 eV too low for each Co (with a scatter of 0.1).", "The real crystal is a Laves phase of the MgNi₂ type, with Co on a quarter of the Nb sites. This is an ordered model of it."]}, "notes": ["potential | learned from | space group | volume (Å³ per atom) | formation energy (eV per atom) | height above the lowest mixture (meV per atom) | height above the formula's lowest other listed structure (meV per atom)", "In our tests against r²SCAN, PET-OMATPES's formation energies were typically 0.1 eV too low for each Co (with a scatter of 0.1).", "Fixed settings of the potentials' relaxations of a crystal and its competing phases, unless a run says otherwise: BFGS moves the atoms and the cell together, in steps of up to 0.15 Å, until the forces are under 0.003 eV/Å or ten energies in a row lie within 0.04 meV per atom. It stops after 300 steps, or fewer in a cell of over 20 atoms, and has then settled only if its energy moved by under 2 meV per atom in the last fifth of those steps."], "values": {"volume_in_a_learned_potential_at_its_own_relaxed_structure_in_Å³_per_atom": 12.68, "formation_energy_in_a_learned_potential_at_its_own_relaxed_structures_in_eV_per_atom": -0.03, "energy_above_competing_phases_in_a_learned_potential_at_its_own_relaxed_structures_in_meV_per_atom": 26}, "structure": {"cell": {"a": 4.724, "c": 15.598}, "sites": [["Nb", "2a", 0, 0, 0], ["Nb", "2a", 0, 0, 0.1912], ["Nb", "2b", "1/3", "2/3", 0.2621], ["Co", "2b", "1/3", "2/3", 0.4421], ["Co", "2b", "1/3", "2/3", 0.7232], ["Co", "2b", "1/3", "2/3", 0.9733], ["Co", "6c", 0.1644, 0.8356, 0.8506], ["Co", "6c", 0.4989, 0.5011, 0.5963]], "relaxed_in": "r²SCAN", "starting_structure": "a calculated one from the Materials Project"}, "notes_on_the_results": {"notes": ["Learned potentials relaxed the crystal again, with its symmetry kept, so the structure and all values here come from their relaxations and not from DFT's. They give no moments and no gap. This is PET-OMATPES's structure.", "Relaxed NbCo₃: space group P6_3mc, 24 atoms in the primitive cell, 12.68 Å³ per atom, 8.83 g/cm³", "{\"group\": \"P6_3mc\", \"cell\": {\"a\": 4.736, \"c\": 15.663}, \"sites\": [[\"Nb\", \"2a\", 0, 0, 0], [\"Nb\", \"2a\", 0, 0, 0.1917], [\"Nb\", \"2b\", \"1/3\", \"2/3\", 0.2661], [\"Co\", \"2b\", \"1/3\", \"2/3\", 0.4428], [\"Co\", \"2b\", \"1/3\", \"2/3\", 0.7261], [\"Co\", \"2b\", \"1/3\", \"2/3\", 0.9739], [\"Co\", \"6c\", 0.1638, 0.8362, 0.8517], [\"Co\", \"6c\", 0.4992, 0.5008, 0.5979]]}", "Neighbours: Nb1 has 15 Co at 2.68 to 2.88 Å and 1 Nb at 3.00 Å. Nb2 has 12 Co (9 at 2.79 and 3 at 2.84 Å) and 4 Nb (3 at 2.97 and 1 at 3.00 Å). Nb3 has 13 Co at 2.72 to 2.97 Å and 3 Nb at 2.97 Å. Co1 has 12 Co (6 at 2.76 and 6 at 2.78 Å) and 4 Nb (1 at 2.77 and 3 at 2.88 Å). Co2 has 6 Co (3 at 2.41 and 3 at 2.43 Å) and 6 Nb (3 at 2.79 and 3 at 2.81 Å) [icosahedron]. Co3 has 9 Co (3 at 2.37, 3 at 2.38 and 3 at 2.78 Å) and 3 Nb at 2.76 Å [icosahedron]. Co4 has 8 Co (6 at 2.33 to 2.41 and 2 at 2.76 Å) and 4 Nb (1 at 2.68, 2 at 2.72 and 1 at 2.84 Å) [icosahedron]. Co5 has 7 Co (6 at 2.36 to 2.43 and 1 at 2.78 Å) and 5 Nb (2 at 2.79, 2 at 2.82 and 1 at 2.97 Å) [icosahedron].", "PET-OMATPES | r²SCAN | P6_3mc | 12.68 | −0.030 | 26 | −42", "PET-OMat | PBE | P6_3mc | 12.38 | −0.088 | 27 | 82", "MACE-MPA-0 | PBE | P6_3mc | 12.51 | −0.100 | 19 | 51", "Each potential's energies are on its own scale. It relaxed the elements too, and the listed phases that were likeliest to compete: 9 compounds of other formulas and 3 other structures of this formula. In PET-OMATPES the energy above these competing phases is 26 meV per atom, which is the height above the mixture.", "PET-MAD is left out, since it learned from calculations without spin. Given the above, the following numbers count as no result, and can be far off. PET-MAD gave a volume of 11.86 Å³ per atom, a formation energy of −0.272 eV per atom, a height of −22 meV per atom above the lowest mixture and a height of 109 meV per atom above the formula's lowest other listed structure.", "In PET-OMATPES and MACE-MPA-0, the lowest mixture is 75% NbCo₂ (from the Materials Project, space group P6_3/mmc) and 25% elemental Co (space group P6_3/mmc), by atoms. In PET-OMat and PET-MAD, it is 75% NbCo₂ (from the Materials Project, space group Fd-3m) and 25% elemental Co (space group P6_3/mmc), by atoms. In PET-OMATPES, the formula's lowest other listed structure is NbCo₃ (from the Materials Project, space group Pm-3m). In PET-OMat and PET-MAD, it is NbCo₃ (from the Materials Project, space group P6_3/mmc). In MACE-MPA-0, it is NbCo₃ (structure by analogy, space group R-3m).", "Relaxing the crystal took 14 steps in PET-OMATPES (from PET-OMat's result), 12 steps in PET-OMat and 13 steps in MACE-MPA-0."]}, "run_times": {"this_calculation": ["The learned potentials MACE-MPA-0, PET-MAD, PET-OMat and PET-OMATPES, relaxation in each, 17 runs: from 15 s (2 atoms) to 39 s (24 atoms) on 4 vCPUs, summing to 7.8 min."]}}